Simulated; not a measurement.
{"formula": "TiMnFe", "space_group": "Imma", "property": "a calculation that gave no result", "of": {"calculation": "magnetocrystalline anisotropy", "settings": {"functional": "r2SCAN", "self-consistent": false}}, "method": {"name": "magnetocrystalline anisotropy, for the crystal as relaxed in r²SCAN", "program": "dft"}, "notes": ["The remaining notes are on the crystal's structure and ground state.", "r²SCAN puts the magnetic metals Cr, Fe and Co too low in energy beside many of their compounds, so one that has been made can seem unstable, most of all where that element is among its competing phases.", "r²SCAN can give a metal moments that are too large, or that the real one lacks, and can choose the wrong order."], "structure": {"cell": {"a": 4.967, "b": 4.763, "c": 6.823}, "sites": [["Ti", "4e", 0, 0.25, 0.6257], ["Mn", "4c", 0.25, 0.25, 0.25], ["Fe", "4a", 0, 0, 0]], "relaxed_in": "r²SCAN", "starting_structure": "a calculated one from the Alexandria database"}, "ground_state": {"method": "r²SCAN", "program": "dft", "energy_above_hull_meV_per_atom": 10, "magnetic_order": "ferrimagnetic"}, "notes_on_the_results": {"notes": ["The anisotropy is not settled, since the spins' response to spin–orbit coupling comes out unstable. An unstable response may be the method's fault, or the calculated collinear order may be no minimum."]}, "run_times": {"this_calculation": ["r²SCAN single point with force-theorem magnetic anisotropy, stopped by an error, 3 runs (6 atoms, 8×8×8 k-mesh, spin-polarised): 27 to 46 s each on 16 vCPUs (AMD EPYC), summing to 1.7 min."]}}